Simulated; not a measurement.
{"material": "I4/mmm In(101) on P6/mmm HfB₂(10-11)", "family": "joints between two conductors", "design": {"substrate": "HfB2", "film": "In", "fit": 1}, "method": "One abrupt interface between two stoichiometric slabs in vacuum, at 0 K, with the film strained to the substrate. Indices are on the axes of each space group's standard setting. Each crystal was relaxed beforehand in r²SCAN+rVV10 in VASP. The learned potential PET-MAD ranked its faces and endings, and with D3 chose the arrangement, and but for magnetic metals and some other magnets set the film's thinning and inner displacements and each slab's far face, which DFT holds as they are. r²SCAN+rVV10 in our DFT code (PAW, 480 eV, dipole correction) relaxed up to 6 Å on each side of the interface, and the same atoms of each slab alone, for up to three pairs of endings. The values are those of the pair with the highest work of separation less the cost of its two cuts, which is the potential's less what the bare slabs gain in DFT.", "check_against_measurements": {"summary": "The works were compared with published values for 30 pairs. The 6 pairs of solid elements, whose values rest on estimated surface energies, were 0.27 J/m² off (root mean square), but the 24 of a metal on a carbide, nitride or boride, mostly measured as liquid drops and then raised by 28% (the median by which the solid metals' calculated surface energies exceed their liquids' measured surface tensions), were 1.3 J/m² too high on average, and their differences hardly beat predicting none (1.15 against 1.26 J/m²). The work functions of 41 faces, nearly all of elements, were 0.31 eV off, and 0.11 eV too low on average. Works between other compounds, and the distance, are unchecked. About a fifth of the library was added after this comparison: most of its magnets, ordered alloys and semimetals, every crystal of over 24 atoms, and those with Pr, Nd or a noble gas.", "properties": {"work of separation": {"bar": "missed, with an error in a change of 1.18 J/m², against a bar of 0.45 and 1.44 for predicting no change", "least_change_taken_as_resolved": "1.45 J/m²"}, "contact potential": {"bar": "missed, with an error in a change of 0.41 eV, against a bar of 0.30 and 0.82 for predicting no change", "least_change_taken_as_resolved": "0.45 eV"}}}, "warnings": ["Nothing tests how far the two crystals would react in time, or whether this interface could be grown. Other faces, endings or oxygen contents can give very different values."], "caution": "Some of these results are doubtful; see the notes after them.", "substrate": {"formula": "HfB2", "space_group": "P6/mmm", "face": "(10-11)", "cells_in_the_ending": 1, "outer_planes_before_relaxing": "B, Hf at 0.4 Å, B at 0.7 Å, B at 2.1 Å", "on_the_relaxed_bare_face": "each element's outermost atom lies at a depth of 0.0 Å for B and 0.2 Å for Hf", "bare_work_function_eV": 4.36}, "film": {"formula": "In", "space_group": "I4/mmm", "face": "(101)", "cells_in_the_ending": 1, "outer_planes_before_relaxing": "In, In at 2.7 Å", "note": "The lattice lengths are the unstrained crystal's, and the bare levels the strained film's.", "bare_work_function_eV": 3.98}, "fit": "7 cells of In(101) on 5 of HfB₂(10-11), with [1-5-1] along [10-1-2], in 69.1 Å² and 125 atoms; the film is strained by +2.8% and +0.7% in the plane and −2.9% along its normal", "values": {"work_of_separation_J_per_m2": 1.93, "shortest_distance_across_A": 2.34, "contact_potential_eV": -0.39}, "standard_errors": {}, "definitions": {"work_of_separation_J_per_m2": "The energy to part the interface into two relaxed slabs, with the film still strained.", "shortest_distance_across_A": "The shortest distance between an atom of the substrate and one of the film.", "contact_potential_eV": "The film's work function less the substrate's, on the bare faces that join."}, "search": ["the learned potential PET-MAD, with D3's dispersion, relaxed 32 placings, and has a work of separation of 2.23 J/m² for this one", "HfB₂ ends, before relaxing and in one cell of its face, in B, Hf at 0.4 Å, B at 0.7 Å, B at 2.1 Å"], "other_endings": [], "bonding": "shortest distance across 2.34 Å (In–B, the film's atom first); contacts within 1.17 times their covalent radii and 0.7 Å of both atoms' shortest: In–B 7.2 per nm² at 2.34–2.64 Å, In–Hf 14.5 per nm² at 3.05–3.22 Å", "structure": {"cell_A": [[0.0, 8.818, 0.0], [-7.832, -4.409, 0.0], [0.0, 0.0, 38.4]], "symbols": "B Hf B B Hf B B Hf B B Hf B B Hf B B Hf B B Hf B B Hf B B Hf B B Hf B B Hf B B Hf B B Hf B B Hf B B Hf B B Hf B B Hf B B Hf B B Hf B B Hf B B Hf B B Hf B B Hf B B Hf B B Hf B B Hf B B Hf B B Hf B B Hf B B Hf B In In In In In In In In In In In In In In In In In In In In In In In In In In In In In In In In In In In", "substrate_atoms": 90, "positions_from_the_learned_potential_A": [[-6.26, 2.28, 7.26], [-4.7, 0.42, 7.52], [-4.7, 2.9, 7.74], [-4.7, 4.04, 9.27], [-6.27, 2.13, 9.66], [-4.7, 0.21, 9.96], [-4.7, 1.33, 11.41], [-4.7, 3.82, 11.76], [-6.27, 1.88, 12.11], [-6.27, 3.0, 13.54], [-4.7, 1.07, 13.89], [-4.7, 3.55, 14.24], [-6.27, 0.26, 15.68], [-6.26, 2.75, 16.0], [-4.7, 0.82, 16.38], [-4.7, 1.96, 17.85], [-6.25, 0.03, 18.17], [-6.27, 2.53, 18.39], [-3.13, 2.28, 7.26], [-1.57, 0.42, 7.52], [-1.56, 2.9, 7.74], [-1.57, 4.04, 9.27], [-3.13, 2.13, 9.66], [-1.57, 0.21, 9.96], [-1.57, 1.33, 11.41], [-1.57, 3.82, 11.76], [-3.13, 1.88, 12.11], [-3.13, 3.0, 13.54], [-1.57, 1.07, 13.88], [-1.57, 3.55, 14.24], [-3.13, 0.26, 15.67], [-3.13, 2.75, 16.0], [-1.57, 0.82, 16.37], [-1.57, 1.96, 17.81], [-3.12, 0.04, 18.15], [-3.13, 2.54, 18.41], [-4.7, -2.13, 7.26], [-3.13, 4.83, 7.52], [-3.13, -1.51, 7.74], [-3.13, -0.36, 9.27], [-4.7, -2.28, 9.66], [-3.13, 4.62, 9.96], [-3.13, 5.74, 11.41], [-3.13, -0.59, 11.76], [-4.7, -2.53, 12.11], [-4.7, -1.41, 13.54], [-3.13, 5.48, 13.89], [-3.13, -0.86, 14.24], [-4.7, 4.67, 15.67], [-4.7, -1.66, 16.0], [-3.13, 5.23, 16.37], [-3.13, 6.35, 17.85], [-4.71, 4.45, 18.15], [-4.69, -1.88, 18.39], [-7.83, -2.13, 7.26], [-6.26, 4.83, 7.52], [-6.26, -1.51, 7.74], [-6.27, -0.36, 9.27], [-0.0, 2.13, 9.66], [-6.27, 4.62, 9.96], [-6.27, -3.08, 11.41], [-6.27, -0.59, 11.76], [-7.83, -2.53, 12.11], [-0.0, 3.0, 13.54], [-6.27, -3.34, 13.88], [-6.27, -0.86, 14.24], [-0.0, 0.26, 15.67], [-0.0, 2.75, 16.0], [-6.27, 5.22, 16.36], [-6.27, -2.46, 17.79], [-7.83, -4.37, 18.15], [-7.82, -1.88, 18.4], [-1.56, 6.68, 7.26], [-7.83, 0.42, 7.52], [-7.83, 2.9, 7.74], [-7.83, 4.04, 9.27], [-1.57, 6.54, 9.66], [-0.0, 4.62, 9.96], [-7.83, 1.33, 11.41], [-0.0, 8.22, 11.76], [-1.57, 6.29, 12.11], [-1.57, 7.41, 13.54], [-0.0, 5.47, 13.89], [-0.0, 7.96, 14.24], [-1.57, 4.67, 15.68], [-1.57, 7.16, 16.0], [-7.83, 0.82, 16.38], [-7.83, 1.95, 17.84], [-1.57, 4.44, 18.17], [-1.57, 6.93, 18.39], [-6.2, -3.21, 31.14], [-4.69, -1.96, 28.48], [-6.53, -1.35, 25.93], [-6.2, -3.3, 23.31], [-6.33, 3.42, 20.69], [-0.61, 3.72, 31.14], [-6.92, 0.56, 28.48], [-0.93, 5.58, 25.93], [-0.6, 3.59, 23.44], [-1.4, 1.76, 20.41], [-2.84, 6.24, 31.14], [-1.33, 7.49, 28.48], [-3.17, -0.72, 25.93], [-2.9, 6.16, 23.17], [-3.22, 4.15, 20.76], [-5.08, -0.06, 31.14], [-3.57, 1.19, 28.48], [-5.41, 1.8, 25.93], [-5.01, -0.24, 23.44], [-5.92, -2.35, 20.41], [-7.32, 2.46, 31.14], [-5.8, 3.71, 28.48], [-7.65, 4.32, 25.93], [-7.34, 2.36, 23.33], [-7.78, 0.31, 20.8], [-1.72, 0.57, 31.14], [-0.21, 1.82, 28.48], [-2.05, 2.43, 25.93], [-1.64, 0.52, 23.35], [-1.7, 7.51, 20.71], [-3.96, 3.09, 31.14], [-2.45, 4.34, 28.48], [-4.29, 4.95, 25.93], [-4.0, 2.93, 23.37], [-4.53, 0.82, 20.72]], "relaxed_positions_A": [[-6.26, 2.28, 7.26], [-4.7, 0.42, 7.52], [-4.7, 2.9, 7.74], [-4.7, 4.04, 9.27], [-6.27, 2.13, 9.66], [-4.7, 0.21, 9.96], [-4.7, 1.33, 11.41], [-4.7, 3.82, 11.76], [-6.27, 1.88, 12.11], [-6.27, 3.0, 13.54], [-4.7, 1.07, 13.89], [-4.7, 3.56, 14.24], [-6.26, 0.25, 15.7], [-6.26, 2.75, 16.02], [-4.7, 0.83, 16.4], [-4.7, 1.96, 17.86], [-6.26, 0.02, 18.17], [-6.27, 2.51, 18.45], [-3.13, 2.28, 7.26], [-1.57, 0.42, 7.52], [-1.56, 2.9, 7.74], [-1.57, 4.04, 9.27], [-3.13, 2.13, 9.66], [-1.57, 0.21, 9.96], [-1.57, 1.33, 11.41], [-1.57, 3.82, 11.76], [-3.13, 1.88, 12.11], [-3.13, 3.0, 13.54], [-1.57, 1.07, 13.89], [-1.56, 3.56, 14.24], [-3.13, 0.25, 15.71], [-3.13, 2.75, 16.02], [-1.57, 0.83, 16.4], [-1.57, 1.96, 17.86], [-3.13, 0.01, 18.19], [-3.13, 2.54, 18.43], [-4.7, -2.13, 7.26], [-3.13, 4.83, 7.52], [-3.13, -1.51, 7.74], [-3.13, -0.36, 9.27], [-4.7, -2.28, 9.66], [-3.13, 4.62, 9.96], [-3.13, 5.74, 11.41], [-3.13, -0.59, 11.76], [-4.7, -2.53, 12.11], [-4.7, -1.41, 13.54], [-3.13, 5.48, 13.89], [-3.13, -0.85, 14.24], [-4.7, 4.66, 15.69], [-4.7, -1.67, 16.02], [-3.13, 5.24, 16.38], [-3.13, 6.35, 17.82], [-4.7, 4.45, 18.16], [-4.68, -1.91, 18.4], [-7.83, -2.13, 7.26], [-6.26, 4.83, 7.52], [-6.26, -1.51, 7.74], [-6.27, -0.36, 9.27], [-0.0, 2.13, 9.66], [-6.27, 4.62, 9.96], [-6.27, -3.08, 11.41], [-6.27, -0.59, 11.76], [-7.83, -2.53, 12.11], [0.0, 3.0, 13.54], [-6.26, -3.34, 13.89], [-6.26, -0.85, 14.24], [-0.0, 0.26, 15.7], [-0.0, 2.75, 16.03], [-6.27, 5.24, 16.39], [-6.27, -2.47, 17.86], [-7.84, -4.39, 18.16], [-7.82, -1.89, 18.45], [-1.56, 6.68, 7.26], [-7.83, 0.42, 7.52], [-7.83, 2.9, 7.74], [-7.83, 4.04, 9.27], [-1.57, 6.54, 9.66], [-0.0, 4.62, 9.96], [-7.83, 1.33, 11.41], [0.0, 8.22, 11.76], [-1.57, 6.29, 12.11], [-1.57, 7.41, 13.54], [0.0, 5.48, 13.89], [0.0, 7.97, 14.24], [-1.57, 4.66, 15.69], [-1.56, 7.15, 16.02], [-7.82, 0.83, 16.39], [-7.82, 1.95, 17.84], [-1.56, 4.46, 18.17], [-1.57, 6.91, 18.4], [-6.27, -2.83, 31.33], [-4.76, -1.57, 28.68], [-6.6, -0.96, 26.12], [-6.44, -2.98, 23.27], [-6.35, 3.77, 20.77], [-0.68, 4.1, 31.33], [-7.0, 0.95, 28.68], [-1.01, 5.97, 26.12], [-0.59, 4.05, 23.61], [-1.49, 1.18, 20.59], [-2.92, 6.62, 31.33], [-1.4, 7.87, 28.68], [-3.25, -0.33, 26.12], [-3.05, 6.49, 23.3], [-3.11, 3.79, 20.73], [-5.16, 0.32, 31.33], [-3.64, 1.58, 28.68], [-5.48, 2.19, 26.12], [-5.13, 0.22, 23.54], [-4.78, -2.11, 20.74], [-7.39, 2.84, 31.33], [-5.88, 4.09, 28.68], [-7.72, 4.71, 26.12], [-7.44, 2.66, 23.33], [-7.71, -0.72, 20.75], [-1.8, 0.95, 31.33], [-0.28, 2.21, 28.68], [-2.13, 2.82, 26.12], [-1.84, 0.76, 23.56], [-1.37, 6.62, 20.71], [-4.04, 3.47, 31.33], [-2.52, 4.72, 28.68], [-4.37, 5.34, 26.12], [-3.93, 3.38, 23.56], [-4.86, 1.19, 20.64]], "largest_force_eV_per_A": 0.071}, "notes_on_the_results": {"warnings": ["The joined cell has rearranged, moving an atom of In in In by 1.8 Å, and another search could end elsewhere.", "The calculated cell of In differs in shape from its measured one by over 5%, so the fit and the strains may not be the real crystal's."]}, "run_times": ["structure search with the learned potential PET-MAD and D3 (125 atoms): 184 s on 16 vCPUs (AMD EPYC).", "r²SCAN+rVV10 relaxation of a slab in our DFT code, 3 runs (35 to 125 atoms): 36 to 1,380 s each on 16 vCPUs (AMD EPYC, Intel Xeon).", "r²SCAN+rVV10 single point of a slab in our DFT code, 3 runs (35 to 125 atoms): 12 to 181 s each on 16 vCPUs (AMD EPYC)."]}